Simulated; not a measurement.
{"formula": "La5AlTe4", "space_group": "I4/m", "property": "optical response and colour of a metal", "method": {"name": "r²SCAN+rVV10", "program": "dft", "known_error": "In our tests on 21 metals, its reflectance near 633 nm missed the measured one by 4 percentage points in the median, but by 19 to 28 in copper, TiN and AuAl₂, and in an earlier test by 38 in VN."}, "notes": ["The spectrum is that of independent particles, without local fields or spin–orbit coupling. The free electrons' damping isn't calculated, but taken as 0.1 eV. The transitions between bands are smeared by 0.1 eV, and their lifetimes, which would smooth peaks and dips, are left out.", "A reflectance is a flat surface's at normal incidence, and the colour is that of its mirror reflection in daylight. They and ε are means over polarisations. The film is free-standing and has that mean ε, and the sunlight is AM1.5G. The sphere is far smaller than the wavelength, and a value for a range is a mean over photon energy. The dip is the lowest clear local minimum from 390 to 750 nm, and its place is only rough.", "r²SCAN+rVV10 misplaces the f levels of La, so the transitions from or to them are unreliable.", "The lowest plasmon is taken as the first energy at which ε₁ rises through zero with an ε₂ under 2, or under 5 if that zero is sharp. The strongest peak of energy loss can lie far higher. Over 8 eV ε₁ often grazes zero, so the plasmon can be many eV wide, and another zero could have counted. Its energy hasn't been tested against measurement."], "structure": {"cell": {"a": 10.232, "c": 6.456}, "sites": [["La", "2a", 0, 0, 0], ["La", "8h", 0.2097, 0.4025, 0], ["Al", "2b", 0, 0, 0.5], ["Te", "8h", 0.0966, 0.6974, 0]], "relaxed_in": "r²SCAN+rVV10", "starting_structure": "a calculated one from the Alexandria database"}, "values": {"unscreened_plasma_energy_of_free_electrons_eV": 2.89, "least_unscreened_plasma_energy_over_polarisations_eV": 2.72, "polarisation_of_plasmon_and_onset": "along c", "lowest_plasmon_eV": 10.58, "interband_onset_eV": null, "reflectance_percent": {"450 nm": 20, "550 nm": 31, "633 nm": 34, "650 nm": 35}, "permittivity_at_633_nm": {"ε1": 1.5, "ε2": 7.7}, "dip_in_reflectance": {"wavelength_nm": 440, "reflectance_percent": 20}, "interband_ε2": {"0.5 eV": 23, "0.75 eV": 15, "1 eV": 17, "1.25 eV": 11, "1.5 eV": 9.0, "2 eV": 7.4, "3 eV": 4.1, "5 eV": 7.5}, "colour_CIELAB": {"L*": 62, "a*": 2, "b*": 15, "C*": 15}, "sunlight_absorbed_by_an_opaque_piece_percent": 61, "daylight_through_a_10_nm_film_percent": 55, "width_of_hyperbolic_range_eV": 0.0, "absorption_of_a_small_sphere_in_water_um2_per_um3": {"400 to 700 nm": 19, "700 to 1350 nm": 12}, "mean_interband_ε2_from_800_to_2500_nm": 14}, "ground_state": {"method": "r²SCAN+rVV10", "program": "dft", "energy_above_hull_meV_per_atom": 16, "magnetic_order": "none"}, "notes_on_the_results": {"notes": ["The free electrons' plasma energy is 2.89 eV (2.7 across c and 3.2 along c). The plasmon is given for light polarised along c, where the crystal conducts best. That polarisation's ε₁ first rises through zero at 0.77 eV, but with an ε₂ of 18 that is too damped to count as a plasmon. The lowest zero that is sharp, or has little loss, is the plasmon at 10.58 eV.", "Up to 8 eV, the mean ε₂ of the transitions between bands has a local peak of 9.4 at 4.6 eV. For light polarised along c, the ε₂ of the transitions between bands is already over 1 at 0.3 eV, the lowest energy that is looked at, so no onset is given. A clear window, in which it stays under 1 just above the plasmon, is looked for only where the plasmon lies under 5 eV.", "Between 0.5 and 5 eV, a small sphere of it in water absorbs with its most prominent peak at 2.32 eV, where its cross-section for each volume is 25 μm² per μm³ and ε is 0.58 + 4.9i for the polarisation that absorbs most. By 5 eV that cross-section has risen further, to 50. The sphere's plasmon needs ε₁ near −3.5 and a small ε₂.", "From 1.37 eV to 1.64 eV, ε₁ is negative for one polarisation and positive for another, and that is the widest of several such stretches. But to count as hyperbolic it has to be larger in size than ε₂ in both, and no such range is 0.05 eV wide. Within that stretch it comes nearest at 1.42 eV, where ε is 1.2 + 8.6i across c and −1.5 + 10i along c."]}, "run_times": {"this_property": ["r²SCAN+rVV10 single point with independent-particle optics (10 atoms, 180 k-points, 150 empty bands): 73 min on 4 vCPUs (AMD EPYC)."]}}